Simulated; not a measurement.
{"property": "segregation of a dopant, solute or vacancy to a planar fault", "host": "Ir", "host_structure": "fcc", "fault": "intrinsic stacking fault on (1 1 1)", "guest": "Be on a site of Ir", "series": ["Guests on sites of Ir at the intrinsic stacking fault on (1 1 1) in fcc Ir"], "definition": "A segregation energy is that of the cell with the guest at a site, less that with it at the reference, 12.2 Å from the fault's middle. A negative one means that the fault binds the guest.", "method": "r²SCAN, with plane waves and PAW, in a fixed periodic cell of 132 sites, in which the faults lie 24 Å apart and the guest 9.4 Å from its images. The learned potential PET-MAD, which knows no charge, relaxed 15 starts, with the guest or its neighbours pushed off each site. r²SCAN relaxed every atom, from each ideal site, keeping each start's symmetry. The plane waves faded out smoothly about a cutoff of 570 eV, with Gaussian smearing of 0.2 eV, and energies are taken to zero width. It was relaxed on 4×4×1 k-points, and its energy is on 7×7×2. The DFT code's search for lower electronic states ran on each final structure, on the coarser mesh, and included magnetic ones. PBEsol and RPBE repeated the main sites as single points on r²SCAN's structures, at 330 and 330 eV. The structures were scaled by 0.996 for PBEsol and 1.011 for RPBE, which brings the pure host to that functional's own volume. There is no spin–orbit coupling, and no vibration or temperature. Neighbours are listed out to 3.32 Å, or to 1.22 times the nearest one's distance if that is more.", "known_errors": "No segregation energy has been checked directly. The changes that they imply in an intrinsic fault's energy missed their check against four measured alloys of Cu and Ag, with 5 to 10% of solute: all fell, as measured, but the median error was 75% (8 mJ/m²), and the three of Cu fell too far. Wider or longer cells, or denser k-meshes, moved the energies of ten substitutional solutes in nonmagnetic elemental metals by 0.005 eV (5%) on average, and at most by 0.02. Larger cells weren't tried in compounds. A search with three times the starts and no symmetry changed one of 13 cases drawn at random, none of them an interstitial, by over 0.01 eV. That was Ni in TiN, by 0.06, which can leave its site in several directions. A metal's expansion is an estimate, corrected by the finer mesh's stress and a guessed stiffness, and can differ by 0.05 Å from its relaxed structure's.", "segregation_energy_on_the_site_nearest_the_fault's_middle_eV": {"r2SCAN": -0.342, "PBEsol": -0.328, "RPBE": -0.301}, "agreement": "The methods agree on the sign. They span 0.041, or 13% of their mean size.", "sites": [{"height_ang": -1.12, "segregation_energy_eV": {"r2SCAN": -0.342, "PBEsol": -0.328, "RPBE": -0.301}, "r2SCAN": {"without_the_guest": {"stacking": "hexagonal", "neighbours_ang": "9 Ir at 2.718, 3 Ir at 2.741", "bader_charge_e": -0.02}, "neighbours_ang": "3 Ir at 2.658, 6 Ir at 2.686, 3 Ir at 2.709", "move_off_the_site_ang": 0.04, "bader_charge_e": 1.63, "segregation_on_the_coarser_mesh_eV": -0.384}}, {"height_ang": -3.34, "segregation_energy_eV": {"r2SCAN": -0.165, "PBEsol": -0.137, "RPBE": -0.135}, "r2SCAN": {"without_the_guest": {"stacking": "cubic", "neighbours_ang": "6 Ir at 2.715, 6 Ir at 2.719", "bader_charge_e": 0.02}, "neighbours_ang": "3 Ir at 2.655, 6 Ir at 2.674, 3 Ir at 2.703", "move_off_the_site_ang": 0.02, "bader_charge_e": 1.64, "segregation_on_the_coarser_mesh_eV": -0.161}}, {"height_ang": -5.55, "segregation_energy_eV": {"r2SCAN": 0.015}, "r2SCAN": {"without_the_guest": {"stacking": "cubic", "neighbours_ang": "3 Ir at 2.713, 9 Ir at 2.720", "bader_charge_e": 0.0}, "neighbours_ang": "9 Ir at 2.680, 3 Ir at 2.694", "move_off_the_site_ang": 0.0, "bader_charge_e": 1.63, "segregation_on_the_coarser_mesh_eV": 0.039}}, {"height_ang": -10.0, "segregation_energy_eV": {"r2SCAN": -0.012}, "r2SCAN": {"without_the_guest": {"stacking": "cubic", "neighbours_ang": "12 Ir at 2.719", "bader_charge_e": 0.0}, "neighbours_ang": "6 Ir at 2.679, 6 Ir at 2.688", "move_off_the_site_ang": 0.0, "bader_charge_e": 1.63, "segregation_on_the_coarser_mesh_eV": -0.013}}, {"height_ang": -12.22, "role": "the reference", "stands_at_eV": 0.0, "r2SCAN": {"without_the_guest": {"stacking": "cubic", "neighbours_ang": "12 Ir at 2.719", "bader_charge_e": 0.0}, "neighbours_ang": "6 Ir at 2.679, 6 Ir at 2.688", "move_off_the_site_ang": 0.0, "bader_charge_e": 1.63}}], "change_in_the_fault's_energy_for_each_percent_of_those_sites_mJ_per_m2": {"about": "It's an estimate for dilute guests spread at random, with no segregation. One part sums the energies on the 6 atomic planes of Ir nearest the fault, and is uncertain by about 1.8, from the reference alone. The other is from the clean fault's energies in the DFT code under biaxial strains of ±2%, as each per cent changes the lattice by −0.088%, taken as alike along all axes.", "r2SCAN": -23.2, "its_parts": {"from_the_sites": -24.6, "from_the_lattice": 1.5}}, "relaxation_volume_at_the_reference_from_the_cell's_pressure_r2SCAN_ang3": -3.7, "clean_fault_r2SCAN": {"energy_mJ_per_m2": 437, "expansion_along_the_normal_ang": 0.01, "volume_for_each_site_ang3": 14.22}, "perfect_crystal_r2SCAN": {"space_group": "Fm-3m (225)", "unstrained_cell_to_which_the_indices_refer": {"a_ang": 3.845, "b_ang": 3.845, "c_ang": 3.845, "alpha": 90.0, "beta": 90.0, "gamma": 90.0}, "bulk_modulus_at_fixed_shape_and_sites_GPa": 377}, "structures_r2SCAN": {"about": "The atoms are those nearest the guest, in Å from it, with z along the fault's normal.", "cell_ang": [[8.157, -4.709, 0.0], [0.0, 9.419, 0.0], [0.0, 0.0, 24.431]], "at_a_height_of_-1.12_ang": ["Be 0.000 0.000 0.000", "Ir 1.348 0.778 2.155", "Ir 0.000 -1.557 2.155", "Ir -1.348 0.778 2.155", "Ir 1.336 2.330 -0.042", "Ir 2.686 -0.008 -0.042", "Ir -1.350 -2.322 -0.042", "Ir 1.350 -2.322 -0.042", "Ir -2.686 -0.008 -0.042", "Ir -1.336 2.330 -0.042", "Ir 1.341 0.774 -2.223", "Ir 0.000 -1.549 -2.223", "Ir -1.341 0.774 -2.223", "Ir -2.715 -1.567 2.192", "Ir 2.715 -1.567 2.192", "Ir 0.000 3.135 2.192", "Ir -2.706 -1.563 -2.245", "Ir 2.706 -1.563 -2.245", "Ir 0.000 3.125 -2.245", "Ir 0.000 0.000 4.382", "Ir 2.717 3.134 2.194", "Ir 4.072 0.786 2.194", "Ir -1.355 -3.920 2.194", "Ir 1.355 -3.920 2.194", "Ir -4.072 0.786 2.194", "Ir -2.717 3.134 2.194", "Ir -4.075 -2.353 -0.040", "Ir 0.000 4.706 -0.040", "Ir 4.075 -2.353 -0.040", "Ir 2.720 3.133 -2.243"], "at_the_reference": ["Be 0.000 0.000 0.000", "Ir 1.340 2.320 0.000", "Ir 2.679 0.000 0.000", "Ir -1.340 -2.320 0.000", "Ir 1.340 -2.320 0.000", "Ir -2.679 0.000 0.000", "Ir -1.340 2.320 0.000", "Ir 1.343 0.775 -2.196", "Ir -1.343 -0.775 2.196", "Ir 1.343 -0.775 2.196", "Ir 0.000 -1.551 -2.196", "Ir 0.000 1.551 2.196", "Ir -1.343 0.775 -2.196", "Ir 2.711 1.565 2.206", "Ir -2.711 -1.565 -2.206", "Ir 0.000 -3.131 2.206", "Ir 2.711 -1.565 -2.206", "Ir -2.711 1.565 2.206", "Ir 0.000 3.131 -2.206", "Ir 1.357 0.783 4.433", "Ir -1.357 -0.783 -4.433", "Ir 0.000 -1.567 4.433", "Ir 1.357 -0.783 -4.433", "Ir -1.357 0.783 4.433", "Ir 0.000 1.567 -4.433", "Ir -4.077 -0.790 2.213", "Ir 2.723 3.136 -2.213", "Ir -2.723 -3.136 2.213", "Ir 4.077 0.790 -2.213", "Ir -1.354 -3.926 -2.213"]}, "run_times": ["r²SCAN relaxation of the perfect crystal, in the DFT code (1 atoms): 14 s on 8 vCPUs (AMD EPYC).", "r²SCAN relaxation of a fault, with single points of it and of the perfect crystal, in the DFT code, in which at least one calculation stopped for want of memory (11 atoms): 489 s on 16 vCPUs (AMD EPYC).", "a search of a guest's sites and forms on the learned potential PET-MAD (132 atoms): 62 s on 16 vCPUs (AMD EPYC).", "r²SCAN runs of the wide cell without a guest, in the DFT code, 2 runs (132 atoms): 127 to 470 s each on 16 vCPUs (AMD EPYC).", "r²SCAN relaxation and single point of a guest at one site, in the DFT code, 5 runs (132 atoms): 1,869 to 3,247 s each on 16 vCPUs (AMD EPYC, Intel Xeon).", "PBEsol search for the perfect crystal's volume, in the DFT code (1 atoms): 5 s on 8 vCPUs (AMD EPYC).", "PBEsol single points on r²SCAN's structures, in the DFT code, 3 runs (132 atoms): 390 to 709 s each on 16 vCPUs (AMD EPYC, Intel Xeon).", "RPBE search for the perfect crystal's volume, in the DFT code (1 atoms): 4 s on 8 vCPUs (AMD EPYC).", "RPBE single points on r²SCAN's structures, in the DFT code, 3 runs (132 atoms): 325 to 788 s each on 16 vCPUs (AMD EPYC)."]}